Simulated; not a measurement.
{"subject": "A step of wet etching: the Si–O bond of SiF–O at a corner of the cage Si₄O₆, whose other corners bear H, attacked in water by HF with H₃O⁺, with 3 further water molecules", "context": "The cluster is a free molecule that stands for one site of SiO₂, with no lattice to hold it. The etchant is met in acidified HF. Clusters and etchants are crossed systematically, so this needn't be a workable etch, and one step's rate isn't a film's etch rate.", "cluster_smiles": "F[Si:1]12O[SiH]3O[SiH](O[SiH](O3)[O:2]1)O2", "etchant_smiles": "[FH:3].[OH3+]", "numbered_atoms": "1 is the centre, 2 leaves it, and 3 or an atom like it attacks. Protons on N, O, S and halogens are free to move, so the names are of the starting forms.", "total_charge": 1, "method": {"search": "A learned potential (OrbMol-v2), with a correction for the solvent that we fitted to DFT, searched at random for the complexes, intermediates and saddles, with protons passing directly or by way of the other molecules. It kept only paths on which the named etchant breaks the named bond, though a water may bind the centre too, and which leave the cluster's other bonds whole. So an attack by another of the molecules, on another bond or on a capping group may be faster. Most of that search ran on a quicker network that we taught to copy the potential, which then refined the lowest. All structures are closed shells, so no path by way of radicals, or of the solid's own electrons and holes, was searched.", "structures_and_vibrations": "B3LYP-D4 in PySCF, in a C-PCM continuum of water with SMD's radii (but at least 2 Å for metals), then converged the lowest candidates, followed each saddle downhill to both its ends by relaxations in short steps, and gave the vibrations, by differences of its forces. Its basis is def2-SVP on H to F, and def2-TZVP on heavier atoms without the main groups' f functions, with diffuse functions on N, chalcogens and halogens. Every structure, vibration and energy here is from DFT or beyond. ", "energies": "Final energies are single points by PySCF, in the def2-TZVPD basis with density fitting, in SMD's continuum of water at 25 °C, with SMD18's radii for Br and I and at least 2 Å for each metal. Elements past Kr have def2's scalar-relativistic core potentials, and there is no other relativity, no spin–orbit coupling and no counterpoise correction. The second continuum is C-PCM, with 1.2 times the van der Waals radii (1.32 Å for H, and at least 2.4 Å for metals) and no surface tensions. The values in a vacuum are on the same structures. There most ions with two or more negative charges don't bind their last electrons, which only the basis holds in. CCSD(T) is a composite estimate of its basis limit in a vacuum, with ωB97M-V's solvation energy added: Hartree–Fock in quadruple zeta, MP2's correlation extrapolated from triple and quadruple zeta (both by PySCF), and Psi4's DLPNO-CCSD(T) less its local MP2 in triple zeta, with its normal cut-offs, but for a tight one on pairs and looser ones on triples. The bases are jun-cc-pV(n+d)Z for H, B to F and Al to Cl, cc-pwCVnZ for the d block, and aug-cc-pwCVnZ less its highest diffuse shell for the heavier p block, with core potentials from Cu on. The d block's outer cores and the heavier p block's d shells are correlated, and other cores are frozen. On 14 small reactions of ours, the local approximation was 0.014 eV (0.6% of their mean size) from canonical CCSD(T) on average, and at most 0.04 eV (3%), and bound every complex a little too weakly.", "charges_and_bond_orders": "Charges, Wiberg's bond orders (both in intrinsic atomic orbitals) and frontier levels are ωB97M-V's in SMD. Atoms are numbered by their lines in that point's own structure, and angles are in degrees.", "free_energies": "A free energy adds to each method's energy the zero-point and thermal terms of a rigid rotor and harmonic oscillator, with Grimme's free-rotor entropy for soft modes, at 1 mol/L. Each state is the lowest arrangement that was found for it, with no symmetry number or entropy of conformers, so values are for one bond. Changes of conformer and of hydrogen bonds, the moves of protons away from an intermediate's centre or within the reactants' and products' complexes, and a metal's uptake of water are all taken to be fast.", "barriers_and_rates": "The barrier is the largest rise in free energy along the path, from the separate reactants, their complex, or any intermediate that is reached before that rise's top. B3LYP-D4, with estimated thermal terms, judges which minima off the path are so reached. But where such a minimum seemed deep enough to raise the barrier, and its way in lay within about 30 kJ/mol of that top, ωB97M-V at 25 °C settles it for all methods. Every method's barrier is along the path that is lowest by ωB97M-V, which needn't be its own lowest. Rates are Eyring's, with no tunnelling or recrossing. The continuum is that of pure water at 25 °C at every temperature, which is a rough stand-in for a hot or concentrated bath, and its own entropy is counted in the energy. Bringing molecules together costs a gas's entropy here, so a barrier from the separate reactants probably grows too fast with temperature, by roughly 15 kJ/mol in 100 K, and these rates give no reliable activation energy."}, "known_errors": "These calculations missed their check against measurements, in every method. On 31 measured rates of molecules in water, ωB97M-V's barriers are 13 kJ/mol (17%) off on average, which is over a hundredfold in rate. It orders 49 of 53 clearly different pairs of molecules' rates rightly, but its differences are about as far off as the measured ones are large. Against 19 etch rates of Si, Ge and their compounds, each taken as one site's barrier, it's 27 kJ/mol (30%) off, and orders only 16 of 21 clear pairs rightly, so it doesn't predict selectivities. Its 22 activation energies are 30 kJ/mol (51%) too low on average. No molecule tested an oxidation, fluoride's attack on Si, or any bond of Si or Ge but Si–O, and nothing tested HfO₂, ZrO₂, a low-k film or any III–V compound but AlN. For Si–O bonds, ωB97M-V's barriers are 13 kJ/mol (19%) too high on average for four methylsiloxanes with H₃O⁺ and OH⁻, but 30 (30%) too low against six etch rates of silica. In our own tests, three new searches in place of the one, with an earlier and less thorough way of following them up, moved 102 barriers by 4 kJ/mol (6%) on average, 13 of them by over 10, and by at most 26. Converging and vibrating the structures again in a triple-zeta basis on every atom moved 21 smaller cases' barriers by 1.2 kJ/mol (1.4%) on average, and by at most 4. The forces leave out the grid's response. Adding it, on a finer grid, moved 34 structures' free energies by 0.3 kJ/mol on average (0.4% of a typical barrier), and by at most 3.", "separate_reactants": {"about": "The zero of every level is the cluster alone at 1 mol/L, and the etchant together with its waters at 1 mol/L, each in the continuum. That leaves out the coming together of HF and H₃O⁺ from a dilute bath, whose free energy is +21 kJ/mol by ωB97M-V at 1 mol/L, from three waters round each.", "cluster": {"centre": "Si2", "centre's_charge": 2.02, "centre's_neighbours": [{"atoms": "Si2–O10", "group": "O(Si), which leaves", "length_ang": 1.638, "bond_order": 0.71, "charge": -1.01, "hydrogen_bonds_accepted": 0}, {"atoms": "Si2–F1", "group": "F", "length_ang": 1.573, "bond_order": 0.69, "charge": -0.54, "hydrogen_bonds_accepted": 0, "angle_from_the_leaving_atom": 112}, {"atoms": "Si2–O3", "group": "O(Si)", "length_ang": 1.638, "bond_order": 0.71, "charge": -1.01, "hydrogen_bonds_accepted": 0, "angle_from_the_leaving_atom": 107}, {"atoms": "Si2–O11", "group": "O(Si)", "length_ang": 1.638, "bond_order": 0.71, "charge": -1.01, "hydrogen_bonds_accepted": 0, "angle_from_the_leaving_atom": 107}], "highest_filled_eV": -12.175, "lowest_empty_eV": 0.788}, "etchant_with_its_waters": {"molecules": "HF + H₃O⁺ + 3 H₂O", "highest_filled_eV": -12.274, "imaginary_modes_counted_as_real_per_cm": ["30i"]}}, "mechanism": "associative: the centre takes a new group, and the bond breaks afterwards", "lowest_path_found": [{"point": "the reactants' complex", "molecules": "Si₄H₃O₆F + HF + H₃O⁺ + 3 H₂O", "free_energy_at_25_C_kJ_per_mol": {"ωB97M-V": 38.6, "PBE0-D3(BJ)": 33.2, "r²SCAN-D4": 37.0, "LC-ωPBE-D3(BJ)": 37.4, "ωB97M-V in C-PCM": 43.8}, "energy_without_thermal_terms_by_ωB97M-V_kJ_per_mol": -23.3, "centre": "Si2", "centre's_charge": 2.01, "centre's_neighbours": [{"atoms": "Si2–O10", "group": "O(Si), which leaves", "length_ang": 1.644, "bond_order": 0.7, "charge": -1.0, "hydrogen_bonds_accepted": 1}, {"atoms": "Si2–F1", "group": "F", "length_ang": 1.571, "bond_order": 0.7, "charge": -0.54, "hydrogen_bonds_accepted": 0, "angle_from_the_leaving_atom": 112}, {"atoms": "Si2–O3", "group": "O(Si)", "length_ang": 1.632, "bond_order": 0.73, "charge": -1.01, "hydrogen_bonds_accepted": 0, "angle_from_the_leaving_atom": 107}, {"atoms": "Si2–O11", "group": "O(Si)", "length_ang": 1.642, "bond_order": 0.71, "charge": -1.0, "hydrogen_bonds_accepted": 1, "angle_from_the_leaving_atom": 105}]}, {"point": "saddle 1", "what": "Between the two ends of its descents, Si2–F12 forms and H24 moves from F12 to O14.", "unstable_mode_per_cm": "161i", "that_mode_mostly_changes": ["Si2–F12", "F12–H24"], "free_energy_at_25_C_kJ_per_mol": {"ωB97M-V": 47.7, "PBE0-D3(BJ)": 49.2, "r²SCAN-D4": 43.2, "LC-ωPBE-D3(BJ)": 50.0, "ωB97M-V in C-PCM": 59.6}, "energy_without_thermal_terms_by_ωB97M-V_kJ_per_mol": -14.1, "centre": "Si2", "centre's_charge": 1.97, "centre's_neighbours": [{"atoms": "Si2–O10", "group": "O(Si), which leaves", "length_ang": 1.648, "bond_order": 0.7, "charge": -1.01, "hydrogen_bonds_accepted": 0}, {"atoms": "Si2–F1", "group": "F", "length_ang": 1.582, "bond_order": 0.68, "charge": -0.55, "hydrogen_bonds_accepted": 0, "angle_from_the_leaving_atom": 120}, {"atoms": "Si2–O3", "group": "O(Si)", "length_ang": 1.677, "bond_order": 0.66, "charge": -1.02, "hydrogen_bonds_accepted": 0, "angle_from_the_leaving_atom": 101}, {"atoms": "Si2–O11", "group": "O(Si)", "length_ang": 1.648, "bond_order": 0.69, "charge": -1.01, "hydrogen_bonds_accepted": 0, "angle_from_the_leaving_atom": 109}, {"atoms": "Si2–F12", "group": "F", "length_ang": 2.348, "bond_order": 0.16, "charge": -0.57, "hydrogen_bonds_accepted": 2, "angle_from_the_leaving_atom": 80}], "other_changing_bonds": [{"atoms": "F12–H24", "length_ang": 1.229, "bond_order": 0.33}, {"atoms": "O14–H24", "length_ang": 1.131, "bond_order": 0.49}]}, {"point": "intermediate 1", "what": "an adduct", "molecules": "Si₄H₃O₆F₂⁻ + 2 H₃O⁺ + 2 H₂O", "free_energy_at_25_C_kJ_per_mol": {"ωB97M-V": 25.8, "PBE0-D3(BJ)": 28.9, "r²SCAN-D4": 23.9, "LC-ωPBE-D3(BJ)": 29.0, "ωB97M-V in C-PCM": 44.1}, "energy_without_thermal_terms_by_ωB97M-V_kJ_per_mol": -46.6, "centre": "Si2", "centre's_charge": 1.96, "centre's_neighbours": [{"atoms": "Si2–O10", "group": "O(Si), which leaves", "length_ang": 1.836, "bond_order": 0.48, "charge": -0.98, "hydrogen_bonds_accepted": 1}, {"atoms": "Si2–F1", "group": "F", "length_ang": 1.627, "bond_order": 0.63, "charge": -0.58, "hydrogen_bonds_accepted": 0, "angle_from_the_leaving_atom": 85}, {"atoms": "Si2–O3", "group": "O(Si)", "length_ang": 1.665, "bond_order": 0.68, "charge": -1.01, "hydrogen_bonds_accepted": 0, "angle_from_the_leaving_atom": 93}, {"atoms": "Si2–O11", "group": "O(Si)", "length_ang": 1.704, "bond_order": 0.61, "charge": -1.0, "hydrogen_bonds_accepted": 1, "angle_from_the_leaving_atom": 91}, {"atoms": "Si2–F12", "group": "F", "length_ang": 1.695, "bond_order": 0.52, "charge": -0.6, "hydrogen_bonds_accepted": 1, "angle_from_the_leaving_atom": 173}]}, {"point": "saddle 2", "what": "Between the two ends of its descents, Si2–O10 breaks and H24 moves from O14 to O10.", "unstable_mode_per_cm": "475i", "that_mode_mostly_changes": ["O10–H24", "O14–H24"], "free_energy_at_25_C_kJ_per_mol": {"ωB97M-V": 22.3, "PBE0-D3(BJ)": 23.6, "r²SCAN-D4": 19.0, "LC-ωPBE-D3(BJ)": 23.5, "ωB97M-V in C-PCM": 35.5}, "energy_without_thermal_terms_by_ωB97M-V_kJ_per_mol": -41.3, "note": "By ωB97M-V, with the thermal terms, it lies under a neighbouring minimum, and so is no barrier from that side.", "centre": "Si2", "centre's_charge": 1.98, "centre's_neighbours": [{"atoms": "Si2–O10", "group": "O(Si), which leaves", "length_ang": 1.976, "bond_order": 0.37, "charge": -0.93, "hydrogen_bonds_accepted": 1}, {"atoms": "Si2–F1", "group": "F", "length_ang": 1.655, "bond_order": 0.57, "charge": -0.62, "hydrogen_bonds_accepted": 0, "angle_from_the_leaving_atom": 173}, {"atoms": "Si2–O3", "group": "O(Si)", "length_ang": 1.657, "bond_order": 0.68, "charge": -1.01, "hydrogen_bonds_accepted": 0, "angle_from_the_leaving_atom": 89}, {"atoms": "Si2–O11", "group": "O(Si)", "length_ang": 1.684, "bond_order": 0.64, "charge": -1.0, "hydrogen_bonds_accepted": 1, "angle_from_the_leaving_atom": 88}, {"atoms": "Si2–F12", "group": "F", "length_ang": 1.615, "bond_order": 0.64, "charge": -0.57, "hydrogen_bonds_accepted": 0, "angle_from_the_leaving_atom": 83}], "other_changing_bonds": [{"atoms": "O10–H24", "length_ang": 1.222, "bond_order": 0.39}, {"atoms": "O14–H24", "length_ang": 1.191, "bond_order": 0.43}]}, {"point": "the products' complex", "molecules": "Si₄H₄O₆F₂ + H₃O⁺ + 3 H₂O", "free_energy_at_25_C_kJ_per_mol": {"ωB97M-V": -54.4, "PBE0-D3(BJ)": -55.3, "r²SCAN-D4": -55.5, "LC-ωPBE-D3(BJ)": -49.2, "ωB97M-V in C-PCM": -52.6}, "energy_without_thermal_terms_by_ωB97M-V_kJ_per_mol": -116.1, "centre": "Si2", "centre's_charge": 2.08, "centre's_neighbours": [{"atoms": "Si2–O10", "group": "OH(Si), which leaves", "length_ang": 4.719, "bond_order": 0, "charge": -0.91, "hydrogen_bonds_accepted": 0}, {"atoms": "Si2–F1", "group": "F", "length_ang": 1.583, "bond_order": 0.67, "charge": -0.56, "hydrogen_bonds_accepted": 0}, {"atoms": "Si2–O3", "group": "O(Si)", "length_ang": 1.613, "bond_order": 0.76, "charge": -1.01, "hydrogen_bonds_accepted": 0}, {"atoms": "Si2–O11", "group": "O(Si)", "length_ang": 1.623, "bond_order": 0.73, "charge": -1.01, "hydrogen_bonds_accepted": 1}, {"atoms": "Si2–F12", "group": "F", "length_ang": 1.589, "bond_order": 0.65, "charge": -0.55, "hydrogen_bonds_accepted": 1}]}], "barrier": {"at_25_C_kJ_per_mol": {"ωB97M-V": 47.7, "PBE0-D3(BJ)": 49.2, "r²SCAN-D4": 43.2, "LC-ωPBE-D3(BJ)": 50.0, "ωB97M-V in C-PCM": 59.6}, "range_over_the_methods_kJ_per_mol": 16.4, "that_range_as_percent_of_ωB97M-V's_barrier": 34, "by_ωB97M-V_it_runs": "from the separate reactants to saddle 1", "its_parts_by_ωB97M-V_kJ_per_mol": {"energy_in_a_vacuum": 20.9, "the_continuum": -35.0, "zero_point_energy": 5.7, "thermal_enthalpy": -0.1, "minus_T_times_entropy": 56.1}, "the_same_rise_by_the_structures'_B3LYP-D4_kJ_per_mol": 38.1}, "rates": [{"celsius": 25, "barrier_by_ωB97M-V_kJ_per_mol": 47.7, "log10_of_the_rate_per_second_with_1_mol_per_L_of_etchant_with_its_parts_together": {"ωB97M-V": 4.4, "PBE0-D3(BJ)": 4.2, "r²SCAN-D4": 5.2, "LC-ωPBE-D3(BJ)": 4.0, "ωB97M-V in C-PCM": 2.4}}, {"celsius": 80, "barrier_by_ωB97M-V_kJ_per_mol": 58.7, "log10_of_the_rate_per_second_with_1_mol_per_L_of_etchant_with_its_parts_together": {"ωB97M-V": 4.2, "PBE0-D3(BJ)": 4.0, "r²SCAN-D4": 4.9, "LC-ωPBE-D3(BJ)": 3.9, "ωB97M-V in C-PCM": 2.4}}], "net_reaction": {"about": "That bond's reaction with the neutral reagent, between separate molecules in the continuum with no explicit water, each at 1 mol/L but for water, which is pure. Against eight measured equilibria, ωB97M-V's net reactions are 28 kJ/mol (109%) too favourable for the four in which HF replaces a borate's OH, and 6 (47%) off on average for the rest. Against the NBS tables (Wagman et al., J. Phys. Chem. Ref. Data 11, Suppl. 2, 1982), ωB97M-V in SMD hydrates a lone HF 14 kJ/mol (43%) too weakly, and a water 4 kJ/mol (16%) too strongly, which by itself makes the side with HF too high.", "smiles": "F + F[Si]12O[SiH]3O[SiH](O[SiH](O3)O1)O2 >> O[SiH]1O[SiH]2O[SiH](O1)O[Si](F)(F)O2", "free_energy_at_25_C_kJ_per_mol": {"ωB97M-V": -80.3, "PBE0-D3(BJ)": -82.3, "r²SCAN-D4": -89.4, "LC-ωPBE-D3(BJ)": -77.5, "CCSD(T)": -84.5, "ωB97M-V in C-PCM": -78.8}, "energy_without_thermal_terms_by_ωB97M-V_kJ_per_mol": -112.2}, "other_saddles_or_held_points": {"about": "These are the structures' own B3LYP-D4 energies, with no thermal terms, above the reactants' complex. None is on the paths above.", "list": [{"between": ["an adduct", "an adduct"], "is_a_saddle": true, "energy_kJ_per_mol": -9.7, "changing_bonds_ang": ["O–H 1.15", "O–H 1.28"]}, {"between": ["the products' complex", "an adduct"], "is_a_saddle": true, "energy_kJ_per_mol": -9.1, "changing_bonds_ang": ["Si–O 2.28", "O–H 1.09", "O–H 1.38"]}, {"between": ["an adduct", "an adduct"], "is_a_saddle": true, "energy_kJ_per_mol": -1.6, "changing_bonds_ang": ["O–H 1.13", "O–H 1.30"]}, {"between": ["the products' complex", "an adduct"], "is_a_saddle": true, "energy_kJ_per_mol": 4.1, "changing_bonds_ang": ["Si–O 1.91", "O–H 1.26", "O–H 1.17"]}, {"between": ["intermediate 1", "an adduct"], "is_a_saddle": true, "energy_kJ_per_mol": 5.0, "changing_bonds_ang": ["Si–O 2.38", "O–H 1.49", "O–H 1.04"]}, {"between": ["intermediate 1", "an adduct"], "is_a_saddle": true, "energy_kJ_per_mol": 5.7, "changing_bonds_ang": ["Si–O 2.38", "O–H 1.49", "O–H 1.04"]}, {"between": ["intermediate 1", "an adduct"], "is_a_saddle": true, "energy_kJ_per_mol": 9.5, "changing_bonds_ang": ["Si–O 3.12"]}, {"between": ["the reactants' complex", "an adduct"], "is_a_saddle": false, "energy_kJ_per_mol": 25.5, "changing_bonds_ang": ["Si–O 3.37"]}, {"between": ["an adduct", "an adduct"], "is_a_saddle": true, "energy_kJ_per_mol": 31.2, "changing_bonds_ang": ["Si–F 2.04", "O–H 1.41", "F–H 1.06", "O–H 1.32", "O–H 1.07"]}, {"between": ["an adduct", "an adduct"], "is_a_saddle": true, "energy_kJ_per_mol": 34.0, "changing_bonds_ang": ["Si–F 2.49", "F–H 1.05", "O–H 1.34"]}]}, "starts_in_the_search": 8948, "series": ["SiF with three bridges to a siloxane cage, in which what changes is the cage", "SiR with three bridges to the cage Si₄O₆, in which what changes is the group R on the centre", "SiF–O at a corner of the cage Si₄O₆, whose other corners bear H with each etchant"], "structures_ang": {"the separate cluster": ["F -0.163 0.864 -3.147", "Si -0.085 0.448 -1.631", "O 0.970 1.374 -0.787", "Si 1.143 1.030 0.836", "O -0.401 1.107 1.436", "Si -1.578 0.168 0.741", "O -0.970 -1.375 0.785", "Si 0.524 -1.666 0.128", "O 1.533 -0.581 0.873", "O 0.401 -1.105 -1.438", "O -1.532 0.581 -0.875", "H 2.094 1.893 1.518", "H -2.894 0.312 1.342", "H 0.960 -3.050 0.219"], "the reactants' complex": ["F -3.188 -1.290 1.104", "Si -2.302 -0.993 -0.159", "O -3.078 -1.287 -1.565", "Si -2.236 -1.002 -2.978", "O -0.849 -1.895 -2.804", "Si 0.103 -1.670 -1.474", "O 0.422 -0.030 -1.452", "Si -0.865 1.033 -1.508", "O -1.735 0.572 -2.833", "O -1.808 0.574 -0.205", "O -0.925 -1.886 -0.175", "F 2.905 -1.107 1.467", "O -0.355 1.226 2.273", "O 2.745 0.827 -0.187", "O 1.666 2.635 1.117", "O 0.713 -1.257 2.350", "H -2.994 -1.287 -4.184", "H 1.296 -2.497 -1.420", "H -0.472 2.431 -1.479", "H 0.307 -0.346 2.360", "H 0.929 2.193 1.613", "H -0.748 1.562 3.095", "H -1.078 1.213 1.619", "H 2.033 0.539 -0.808", "H 2.876 0.053 0.450", "H 2.248 3.027 1.787", "H 2.319 1.630 0.388", "H 0.163 -1.782 1.743", "H 1.906 -1.186 1.868"], "saddle 1": ["F 1.387 -3.184 0.304", "Si 0.857 -1.836 0.940", "O 0.736 -2.270 2.555", "Si 0.207 -1.184 3.674", "O -1.263 -0.659 3.099", "Si -1.319 -0.114 1.539", "O -0.170 1.098 1.468", "Si 1.385 0.755 1.976", "O 1.205 0.135 3.498", "O 1.849 -0.523 1.030", "O -0.679 -1.333 0.620", "F 1.072 -1.349 -1.348", "O -0.222 2.297 -1.084", "O 1.819 0.830 -1.854", "O -1.288 -1.349 -2.471", "O -2.178 0.894 -2.117", "H 0.151 -1.694 5.036", "H -2.637 0.320 1.104", "H 2.279 1.899 1.894", "H 1.972 0.908 -2.812", "H -0.385 -1.400 -2.052", "H -0.222 3.259 -1.217", "H -0.252 2.145 -0.115", "H 1.474 -0.219 -1.614", "H 1.073 1.466 -1.616", "H -1.161 -1.535 -3.416", "H -2.483 1.280 -2.958", "H -1.763 -0.128 -2.309", "H -1.445 1.490 -1.754"], "intermediate 1": ["F -0.286 -0.968 -1.766", "Si 0.923 -0.463 -0.802", "O 2.458 -1.106 -0.777", "Si 3.355 -1.227 0.594", "O 3.149 0.229 1.372", "Si 1.623 0.727 1.787", "O 0.984 -0.534 2.646", "Si 0.971 -2.001 1.863", "O 2.564 -2.330 1.545", "O 0.279 -1.690 0.403", "O 0.780 0.776 0.360", "F 1.317 0.667 -2.002", "O -0.533 2.642 -2.601", "O -2.232 -1.906 0.289", "O -1.338 2.292 -0.243", "O -3.204 0.420 -0.343", "H 4.753 -1.561 0.360", "H 1.595 1.995 2.503", "H 0.308 -3.048 2.632", "H 0.219 2.013 -2.572", "H -1.186 -1.838 0.307", "H -1.074 2.522 -1.232", "H -0.142 3.513 -2.775", "H -2.627 -1.001 0.027", "H -2.490 -2.558 -0.389", "H -2.092 1.620 -0.274", "H -0.545 1.798 0.115", "H -3.560 0.387 -1.249", "H -3.968 0.630 0.223"], "saddle 2": ["F -0.426 -3.166 1.221", "Si 0.362 -1.771 0.803", "O 1.437 -1.812 2.063", "Si 1.629 -0.611 3.168", "O 0.082 -0.087 3.486", "Si -0.863 0.469 2.252", "O 0.042 1.636 1.489", "Si 1.562 1.169 0.984", "O 2.330 0.646 2.351", "O 1.302 -0.188 0.085", "O -0.946 -0.768 1.146", "F 0.655 -2.354 -0.675", "O -1.477 2.529 -0.896", "O 1.499 -0.014 -2.312", "O -0.878 -0.852 -3.191", "O -2.206 0.130 -1.184", "H 2.363 -1.012 4.360", "H -2.172 0.943 2.673", "H 2.269 2.234 0.283", "H 2.221 -0.574 -2.646", "H -0.948 -1.821 -3.251", "H -2.209 3.162 -0.808", "H -1.012 2.543 -0.038", "H 1.411 -0.130 -1.130", "H 0.652 -0.350 -2.724", "H -1.172 -0.514 -4.055", "H -1.714 -0.270 -1.981", "H -1.854 -0.307 -0.368", "H -1.940 1.140 -1.107"], "the products' complex": ["F -1.070 0.431 3.859", "Si -0.370 -0.112 2.547", "O 1.141 -0.589 2.846", "Si 2.561 -0.021 2.191", "O 2.183 1.527 1.740", "Si 0.959 1.743 0.655", "O 1.362 0.831 -0.651", "Si 2.360 -0.504 -0.770", "O 2.827 -0.818 0.788", "O 1.569 -1.741 -1.435", "O -0.357 1.028 1.393", "F -1.256 -1.343 2.072", "O -2.221 -0.293 -1.762", "O -3.047 1.131 0.204", "O -0.970 -2.357 -0.728", "O -0.433 1.151 -2.878", "H 3.660 -0.120 3.139", "H 0.678 3.129 0.316", "H 3.528 -0.196 -1.590", "H 0.656 -2.002 -1.144", "H -2.577 0.282 -0.988", "H -1.502 0.263 -2.249", "H -1.767 -1.103 -1.364", "H -3.520 1.937 -0.057", "H -2.238 1.435 0.653", "H -1.111 -2.385 0.234", "H -1.273 -3.217 -1.063", "H 0.313 1.117 -2.247", "H -0.086 0.797 -3.712"]}, "run_times": ["search by a learned potential (OrbMol-v2) plus a model of solvation (29 atoms): 1,126 s on 32 vCPUs (AMD EPYC).", "convergence of saddles, with the descents to their ends, by B3LYP-D4 in C-PCM water, in PySCF, 15 runs (29 atoms): 326 to 2,901 s each on 16 vCPUs (AMD EPYC, Intel Xeon).", "relaxation of the lowest candidates by B3LYP-D4 in C-PCM water, in PySCF, 3 runs (29 atoms): 635 to 855 s each on 16 vCPUs (AMD EPYC, Intel Xeon).", "vibrations by B3LYP-D4 in C-PCM water, in PySCF, 5 runs (29 atoms): 783 to 1,154 s each on 32 vCPUs (AMD EPYC, Intel Xeon).", "def2-TZVPD single points in PySCF, in four functionals in SMD water, and in ωB97M-V also in C-PCM and a vacuum, 11 runs (29 atoms): 1,032 to 1,264 s each on 8 vCPUs (AMD EPYC, Intel Xeon).", "search by a learned potential (OrbMol-v2) plus a model of solvation, 3 runs (14 to 16 atoms): 17 to 392 s each on 16 vCPUs (AMD EPYC, Intel Xeon).", "relaxation of the lowest candidates by B3LYP-D4 in C-PCM water, in PySCF, 2 runs (14 to 16 atoms): 42 to 162 s each on 8 vCPUs (AMD EPYC).", "vibrations by B3LYP-D4 in C-PCM water, in PySCF, 2 runs (14 to 16 atoms): 225 to 261 s each on 16 vCPUs (AMD EPYC).", "relaxation of the lowest candidates by B3LYP-D4 in C-PCM water, in PySCF, 2 runs (2 to 15 atoms): 12 to 165 s each on 4 vCPUs (AMD EPYC, Intel Xeon).", "vibrations by B3LYP-D4 in C-PCM water, in PySCF, 2 runs (2 to 15 atoms): 7 to 311 s each on 4 vCPUs (AMD EPYC).", "search by a learned potential (OrbMol-v2) plus a model of solvation (2 atoms): 11 s on 4 vCPUs (AMD EPYC).", "def2-TZVPD single points in PySCF, in four functionals in SMD water, and in ωB97M-V also in C-PCM and a vacuum, 4 runs (2 to 16 atoms): 11 to 403 s each on 4 vCPUs (AMD EPYC)."]}